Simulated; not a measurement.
{"formula": "Ga2SiSe", "space_group": "I-42d", "property": "point defect", "of": {"defect": "Si on Ga's site"}, "method": {"name": "DD-RSH-CAM supercell at one k-point, with the atoms held where r²SCAN left them after a search in PBEsol, and corrected for its size", "program": "VASP 6.6.1, with our DFT code for the band gap and the permittivities, and pydefect 0.10.1 for the correction"}, "notes": ["Charges from +1 to −1 were calculated, in a supercell of 48 atoms whose images lie 10.7 Å apart. There, at one mean-value k-point, away from Γ, VASP relaxed eleven defect structures with PBEsol, and then, with r²SCAN, the best at each charge that the defect held. A relaxation stops, often at its first step in the second functional, once it is predicted to gain under 4 meV more in the first or 8 meV in the second, and that gain is counted. One that runs out of steps may have up to 50 meV left. The size correction (after Kumagai and Oba) uses a static permittivity of 14.1 to 14.6 by axis.", "VASP then ran DD-RSH-CAM on four of the defect's structures and on the perfect cell, with the atoms held. Those are the states that were stable in r²SCAN or might become so, and the hybrid hasn't tested any other charge. The valence-band top is the perfect cell's highest level, moved by r²SCAN's step from its k-point to the true top, and the gap of 1.8 eV is DD-RSH-CAM's by our DFT code. DD-RSH-CAM's share of exact exchange falls from 100% at short range to 9% at long range, which is the inverse of the crystal's electronic permittivity, and is half way between at 0.4 Å.", "Only the nearest neighbours are listed, so longer bonds may be left out.", "The remaining notes are on the crystal's structure and ground state.", "The gap in r²SCAN is typically 20 to 30% too narrow, by our tests."], "caution": "Some of these results are doubtful; see the notes after them.", "structure": {"cell": {"a": 5.679, "c": 11.481}, "sites": [["Ga", "8d", 0.2233, 0.25, 0.125], ["Si", "4a", 0, 0, 0], ["Se", "4b", 0, 0, 0.5]], "relaxed_in": "r²SCAN", "starting_structure": "a calculated one from the Alexandria database"}, "values": {"host_band_gap_eV": 1.83, "stable_charges": [1, 0, -1], "transition_levels": [{"charges": "+1/0", "above_valence_band_eV": 1.61, "below_conduction_band_eV": 0.21}, {"charges": "0/-1", "above_valence_band_eV": 1.71, "below_conduction_band_eV": 0.12}]}, "ground_state": {"method": "r²SCAN", "program": "our DFT code", "energy_above_hull_meV_per_atom": 37, "magnetic_order": "none"}, "notes_on_the_results": {"notes": ["As the Fermi level rises through the gap, the defect's charge goes from +1 to 0, then −1. (+1/0) lies 1.61 eV above the valence-band top and 0.21 eV below the conduction-band bottom. (0/−1) lies 1.71 eV above the valence-band top and 0.12 eV below the conduction-band bottom.", "Counting from the valence-band top, the study from r²SCAN's energies, in HSE06's gap of 1.8 eV, has (+1/0) at 1.50 eV; (0/−1) at 1.63 eV. That puts (+1/0) 0.26 eV and (0/−1) 0.13 eV below HSE06's conduction-band bottom. That study's energy at a charge of 0 isn't plain r²SCAN's, whose self-interaction tends to spread a carrier. The trapped electron's energy is taken from its orbital, as calculated in the same structure without that carrier. Not all of that study's levels are settled.", "At a charge of +1, it has 2 Si at 2.34 Å and 2 Se at 2.43 Å, where Ga had 2 Si at 2.38 Å and 2 Se at 2.56 Å. At a charge of 0, with one unpaired electron and 49% of the atoms' spin on one Si and one Se, it has 2 Si at 2.35 Å and 2 Se at 2.47 to 2.60 Å, where Ga had 2 Si at 2.38 Å and 2 Se at 2.56 Å. At a charge of −1, it has 2 Si at 2.41 Å and 2 Se at 2.57 to 2.63 Å, where Ga had 2 Si at 2.38 Å and 2 Se at 2.56 Å, and lies 0.5 Å off the site.", "The charge 0 is stable by only 0.05 eV, which is within this method's error, so it may not be stable at all."], "on_the_method": {"known_error": "This sort of defect wasn't checked systematically, but donors' levels deeper than 0.1 eV were 0.4 eV from measured ones on average, and anion vacancies' 0.2 eV."}}, "run_times": {"this_property": ["Our DFT code, r²SCAN DFPT permittivity and Born charges with their ground state (8 atoms, 147 k-points, further k-points of its own for the field's response): 35 s on 16 vCPUs (AMD EPYC).", "Our DFT code, RPA@r²SCAN dielectric matrix at one q-point with its ground state (8 atoms, 4 k-points, 772 empty bands, 150 eV screening cutoff): 13 s on 16 vCPUs (AMD EPYC).", "Our DFT code, DD-RSH-CAM single point (8 atoms, 75 k-points): 35 s on 16 vCPUs (AMD EPYC).", "Our DFT code, DD-RSH-CAM's screened stand-in single point with band energies (8 atoms, 75 k-points, bands at 2 k-points): 48 s on 16 vCPUs (AMD EPYC).", "Our DFT code, r²SCAN single point (8 atoms, 75 k-points): 6 s on 4 vCPUs (AMD EPYC).", "Our DFT code, HSE06 single point with band energies (8 atoms, 75 k-points, bands at 2 k-points): 37 s on 16 vCPUs (AMD EPYC).", "Our DFT code, r²SCAN single point with band energies (8 atoms, 5×5×5 k-mesh, bands at 4 k-points): 9 s on 4 vCPUs (AMD EPYC).", "Our DFT code, r²SCAN DFPT Γ-point phonons, permittivity and Born charges with their ground state (8 atoms, 147 k-points, further k-points of its own for the field's response): 42 s on 16 vCPUs (AMD EPYC).", "pydefect, finite-size charge corrections, 18 runs: 2 to 4 s each on 4 vCPUs, summing to 42 s.", "Its runs, timed or not, include those on the perfect crystal, and the semilocal search for the defect's structures."]}}